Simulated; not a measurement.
{"formula": "DyFeO3", "space_group": "Pnma", "property": "the electronic and static permittivities, Born charges and optical vibrations at Γ", "method": {"name": "the dielectric response, starting from the crystal as relaxed in B3LYP", "program": "our DFT code", "run_in": "B3LYP", "as_run": ["Our DFT code calculated the response to a field and the vibrations at Γ by perturbation theory in B3LYP, for the relaxed crystal, in its magnetic order. The force constants come from a coarser k-mesh than usual, on which soft polar vibrations come out too soft."], "by_quantity": ["birefringence: B3LYP, of the electrons alone, at long wavelengths; in size", "refractive index: B3LYP, of the electrons alone, at long wavelengths"], "in_general": "Perturbation theory gives the electronic permittivity and, except in most magnets, the Born charges. Where it can't take the ground state's functional, another stands in. Harmonic vibrations give the ions' part. Against measurements, r²SCAN's electronic permittivity was typically 5% off (HSE06's 2%), at worst 31% high or 66% low, and the top frequency 3%. Across 120 crystals, r²SCAN's static permittivity was typically 4% off below 20, and 21% above. Our DFT code gives the electrons' response and force constants. A repeat uses VASP. Our own scripts take slopes where runs give only forces or Berry phases, impose symmetry and sum rules, find the modes, and apply Gonze and Lee's formulas.", "caveats": ["Our PAW files hold the 4f electrons of Dy in the core, as those of a trivalent ion, so its 4f moments and levels are left out unless a method treats that shell by name."]}, "notes": ["Our DFT code calculated the response to a field and the vibrations at Γ by perturbation theory in B3LYP, for the relaxed crystal, in its magnetic order. The force constants come from a coarser k-mesh than usual, on which soft polar vibrations come out too soft."], "values": {"electronic_permittivity": 5.3, "static_permittivity": 31.2, "refractive_index": 2.302, "birefringence": 0.059, "lowest_optical_vibration_at_Γ_in_cm⁻¹": 73, "highest_vibration_at_Γ_without_the_longitudinal_shift_in_cm⁻¹": 636, "highest_vibration_at_Γ_with_the_longitudinal_shift_in_cm⁻¹": 636}, "structure": {"cell": {"a": 5.633, "b": 7.683, "c": 5.318}, "sites": [["Dy", "4c", 0.0687, 0.25, 0.4809], ["Fe", "4a", 0, 0, 0], ["O", "4c", 0.4586, 0.25, 0.6138], ["O", "8d", 0.1958, 0.5587, 0.6944]], "relaxed_in": "B3LYP", "starting_structure": "a measured one from the Crystallography Open Database"}, "notes_on_the_results": {"notes": ["Electronic permittivity ε∞, with the ions held: 5.43 along a, 5.16 along b and 5.30 along c, with a mean of 5.30. Well below the gap and above the vibrations, the mean gives a refractive index of 2.302, and the birefringence is 0.059.", "Born charges in e, as means over directions: Dy +3.83, Fe +4.17, O1 −2.67 (principal values −3.31, −2.75 and −1.94), O2 −2.66 (principal values −3.47, −2.37 and −2.15).", "Static permittivity, with the ions free and the cell held: 29.0 along a, 33.5 along b and 31.1 along c, with a mean of 31.2. Of the 25.9 that the ions add to the mean, 4.45 comes from the vibration at 225 cm⁻¹ (kinetic energy 65% Fe and 32% O), 4.05 from that at 220 cm⁻¹ (61% O and 34% Fe) and 3.99 from that at 142 cm⁻¹ (53% O, 30% Dy and 17% Fe). The lowest vibration that adds 0.1 or more is at 106 cm⁻¹ (78% Dy and 20% Fe), and adds 0.26. The polar vibrations' mean frequency, weighted by what each adds and taken over inverse squares, is 204 cm⁻¹.", "Optical vibrations at Γ, without the longitudinal shift, run from 73 to 636 cm⁻¹, and number 57. The lowest one's kinetic energy is 80% Dy and 11% O, and the highest one's 100% O. With the field that a long polar wave brings, the polar vibrations reach 631 cm⁻¹ at most, so the highest frequency is still the 636 of one that isn't polar."]}, "run_times": {"this_calculation": ["Our DFT code, B3LYP DFPT Γ-point phonons with their ground state (20 atoms, 24 k-points, spin-polarised): 33 min on 32 vCPUs (AMD EPYC).", "Our DFT code, B3LYP single point (20 atoms, 24 k-points, spin-polarised): 2.4 min on 16 vCPUs (AMD EPYC).", "Our DFT code, B3LYP DFPT permittivity and Born charges with their ground state (20 atoms, 24 k-points, spin-polarised): 15 min on 32 vCPUs (Intel Xeon).", "Together these used 26 vCPU-hours."]}}